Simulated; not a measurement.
{"formula": "Zn2SeS", "space_group": "P3m1", "property": "Seebeck coefficient against doping and temperature", "of": {"carriers": "holes"}, "method": {"name": "Boltzmann equation at a constant relaxation time, on HSE06's bands with spin–orbit coupling, as our own script fitted them to its levels and r²SCAN's", "program": "The DFT code and BoltzTraP2 26.3.1"}, "notes": ["BoltzTraP2 interpolated the bands from 113 k-points that symmetry leaves distinct, and misses further points near the edges by about 1 meV.", "Each mass is that of one parabolic band with as many holes and the same conductivity or Seebeck coefficient.", "The values without an axis are for grains of all orientations side by side.", "While one sign of carrier conducts, the coefficient depends on how the relaxation time changes with energy, and not on its length. The second set of values has scattering in proportion to the density of states, which in doped crystals missed measurements by more, nearly always falling short, and sometimes had the wrong sign.", "Doping only moves the Fermi level in the static crystal's bands, which is crude at 10²¹ per cm³. Phonon drag and polarons are left out, and whether the crystal can be so doped or so heated isn't calculated.", "The remaining notes are on the crystal's structure and ground state.", "The gap in r²SCAN is typically 20 to 30% too narrow, by our tests."], "caution": "Some of these results are doubtful; see the notes after them.", "values": {"net_doping_per_cm3": [1e+18, 1e+19, 1e+20, 1e+21], "seebeck_coefficient_microvolt_per_K": {"300 K": [429, 239, 101, 42], "600 K": [558, 363, 193, 81], "900 K": [640, 444, 259, 116]}, "seebeck_coefficient_with_scattering_by_density_of_states_microvolt_per_K": {"300 K": [354, 167, 36, 23], "600 K": [463, 269, 103, 43], "900 K": [537, 341, 162, 62]}, "seebeck_coefficient_by_axis_microvolt_per_K": {"a": {"300 K": [426, 236, 99, 43], "600 K": [555, 360, 192, 82], "900 K": [639, 442, 258, 115]}, "c": {"300 K": [456, 267, 121, 36], "600 K": [580, 384, 205, 75], "900 K": [651, 454, 264, 118]}}, "conductivity_over_relaxation_time_1e18_per_ohm_m_s": {"300 K": [0.048, 0.46, 3.5, 26], "600 K": [0.036, 0.35, 3.2, 26], "900 K": [0.031, 0.31, 2.9, 25]}, "conductivity_over_relaxation_time_by_axis_1e18_per_ohm_m_s": {"a": {"300 K": [0.067, 0.63, 4.6, 35], "600 K": [0.048, 0.47, 4.2, 34], "900 K": [0.041, 0.41, 3.9, 34]}, "c": {"300 K": [0.012, 0.12, 1.1, 8.9], "600 K": [0.011, 0.11, 1.1, 8.7], "900 K": [0.01, 0.1, 1.0, 8.7]}}, "fermi_level_below_the_valence_band_top_eV": {"300 K": [-0.06, 0.0, 0.1, 0.32], "600 K": [-0.2, -0.08, 0.06, 0.31], "900 K": [-0.36, -0.18, 0.01, 0.29]}, "conductivity_mass_in_electron_masses": {"300 K": [0.58, 0.61, 0.82, 1.1], "600 K": [0.78, 0.8, 0.89, 1.1], "900 K": [0.91, 0.92, 0.96, 1.1]}, "seebeck_mass_in_electron_masses": {"300 K": [0.6, 0.62, 0.79, 1.4], "600 K": [0.82, 0.84, 0.98, 1.4], "900 K": [1.0, 1.1, 1.1, 1.4]}, "highest_power_factor_over_relaxation_time_1e10_W_per_m_K2_s": {"300 K": 5.5, "600 K": 17, "900 K": 34}, "doping_at_that_power_factor_per_cm3": {"300 K": 5e+20, "600 K": 7e+20, "900 K": 1e+21}, "seebeck_coefficient_at_that_power_factor_microvolt_per_K": {"300 K": 61, "600 K": 100, "900 K": 116}, "with_a_coefficient_of_at_least_100_microvolt_per_K": {"highest_power_factor_over_relaxation_time_1e10_W_per_m_K2_s": {"300 K": 3.5}, "doping_at_that_power_factor_per_cm3": {"300 K": 1e+20}, "seebeck_coefficient_at_that_power_factor_microvolt_per_K": {"300 K": 101}}, "gap_of_these_bands_eV": 2.54}, "structure": {"cell": {"a": 3.903, "c": 6.411}, "sites": [["Zn", "1a", 0, 0, 0], ["Zn", "1b", "1/3", "2/3", 0.4775], ["Se", "1a", 0, 0, 0.6166], ["S", "1b", "1/3", "2/3", 0.1136]], "relaxed_in": "r²SCAN", "starting_structure": "a calculated one from the Open Quantum Materials Database"}, "ground_state": {"method": "r²SCAN", "program": "dft", "energy_above_hull_meV_per_atom": 16, "magnetic_order": "none"}, "notes_on_the_results": {"notes": ["The bands are r²SCAN's, corrected by a fit to HSE06's own levels at 60 k-points. Near the edges the fit misses a point that is left out of it by about 1 meV, on average.", "The bands have a gap of 2.54 eV, against a gap of 1.98 eV in r²SCAN with spin–orbit coupling.", "Within 0.3 eV of their top, the valence bands have maxima at Γ (one valley) and at Γ (one valley, 0.18 eV lower).", "The highest power factor is sought among the dopings of 10¹⁷ to 10²¹ per cm³ that give the coefficient the carriers' own sign, and leave the Fermi level within 0.5 eV of the gap. At 900 K it is still rising at one of those limits. At 300 K its coefficient is under 100 μV/K in size, so the carriers' own conduction of heat would leave a poor thermoelectric.", "The remaining notes are on the crystal's structure and ground state.", "Another structure of this formula, one from the Materials Project in space group P-4m2, lies 6 meV per atom below the crystal."], "on_the_method": {"known_error": "In our only tests with gaps over 1 eV in r²SCAN, on three oxides and TiCoSb, whose gaps reach 2.2 eV, it fell short of all 14 measured coefficients, typically by a third."}}, "run_times": {"this_property": ["r²SCAN+SOC single point with band energies, 5 runs (4 atoms, 144 k-points): from 12 s (bands at 3 k-points) to 19 s (bands at 55 k-points) on 4 vCPUs (AMD EPYC), summing to 79 s.", "Gaussian-process model of a hybrid's correction to the bands, 3 runs: 1 to 2 s each on 4 vCPUs (Intel Xeon), summing to 4 s.", "HSE06+SOC single point with band energies, 2 runs (4 atoms, 75 k-points, light settings): 50 s (bands at 20 k-points) and 54 s (bands at 28 k-points) on 16 vCPUs (AMD EPYC).", "BoltzTraP2, band interpolation and Boltzmann transport (4 atoms, 10 bands, 113 irreducible k-points): 14 s on 4 vCPUs (Intel Xeon).", "BoltzTraP2, band interpolation and search for valleys (4 atoms, 10 bands, 113 irreducible k-points): 16 s on 4 vCPUs (Intel Xeon).", "Together these used 35 vCPU-minutes."]}}